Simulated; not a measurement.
{"step": "Zn(C2H5)2* + RuCl2(CO)3* → Zn(C2H5)2Cl* + RuCl(CO)3*", "face": "Ru(0001)", "about": "Part of a network of reactions for the thermal atomic layer deposition of Ru on itself. The slab was cut from the crystal at rev-vdW-DF2's lattice (a = 2.711, c = 4.276 Å), and is 6.4 Å thick, with its lowest 50% of atoms held. In rev-vdW-DF2's tests of this slab with Cl, CO and an adatom, a finer k-mesh than the energies' moved an energy of adsorption by up to 0.01 eV (0.5%), a wider cell (where the site was the same) by 0.01 eV (0.6%), and more held layers by 0.07 eV (3.3%), where the percentages are of those energies' mean size.", "method": "Plane-wave PAW DFT in our DFT code. rev-vdW-DF2 made the structures and vibrations, from starts that learned potentials proposed, and r²SCAN+rVV10, optB88-vdW and RPBE are single points on those structures. optB88-vdW is close kin to rev-vdW-DF2, so their agreement shows little, and RPBE has no dispersion, so it binds large fragments too weakly. A star marks what is adsorbed. Each fragment is alone in its cell on a clean face, where a film that grows is crowded and rough. Energies are electronic, with no zero-point energy unless they say so. The slab is Ru64, with its lowest 32 atoms held, in a cell of 1.02 nm² by 25 Å, with a dipole correction. Its k-mesh is 2×2 shifted for structures and 3×3 shifted for energies, which are extrapolated from a Gaussian smearing of 0.2 eV. Each energy had a search for lower electronic states. rev-vdW-DF2's also tested for a magnet, and the other methods have spin only where it found one. Reactants and products are each at their lowest found, and apart, from runs that aren't among those timed here. For a metal complex that any cycle doses, a whole silane, H2, O2, O3 and N2O, that is only among the forms in which it lands from the gas.", "search": "The learned potential PET-MAD began 36 scans and 80 guesses with the bonds half made, and refined the lowest.", "known_errors": ["Against 9 binding energies of H, O and small molecules on Ru, Rh and Ir, derived from measurements, the mean absolute error was 0.33 eV (29% of the mean size) in rev-vdW-DF2, 0.49 (43%) in r²SCAN+rVV10, 0.33 (29%) in optB88-vdW and 0.29 (25%) in RPBE. In rev-vdW-DF2, all of them were too strong. RPBE's error is mostly that of NH₃ and two alkanes, which it binds too weakly or not at all. In rev-vdW-DF2, 7 differences between them of over 0.2 eV (0.61 on average) were 25% off, and 100% had the right sign. So rev-vdW-DF2 missed our pass mark (0.2 eV and 25%, with differences under 50% off and 85% right in sign). Trends between faces are barely tested. No measured case had a halogen, a precursor or a large ligand, or was on Mo or a compound.", "In all 26 whole reactions that were checked against tabulated enthalpies (of metal halides, carbonyls and RuO₄), all four methods put the way from the gaseous precursor to the film too far uphill, by a mean 1.6 to 1.9 eV a molecule (47% to 57% of the mean size). Their spread doesn't show this error, and how it's shared among the steps is unknown.", "A random 162 steps were searched again on PET-MAD alone, about three times as hard and from another seed. In rev-vdW-DF2 its top was over 0.1 eV lower (about 14% of a typical barrier) in 24, and that much higher in 11. Only 10 of the lower ones were converged saddles that lead to the products, and those were at most 0.5 eV lower.", "As a test of the program alone, VASP made r²SCAN+rVV10 single points on the same structures for 1099 steps of smaller fragments without spin. Its barriers differed from our DFT code's by a mean 0.004 eV (0.6% of their mean size), and by at most 0.03."], "outcome": "Its barrier is unknown, which doesn't show that the step is slow. The search with the potential found no path from these reactants to these products.", "notes": ["Zn(C2H5)2* has no energy, as it relaxed to Zn(C2H5)* + C2H5*."], "notes_on_the_results": {"doubts": ["RuCl(CO)3* has a ligand that touches its Ru only by another atom than the usual C, which is 2.65 Å away."]}, "run_times": ["a search for a fragment's poses with the learned potential PET-MAD (115 atoms): 1,882 s on 16 vCPUs (AMD EPYC).", "a search for a step's saddles with the learned potential PET-MAD (124 atoms): 2,192 s on 16 vCPUs (AMD EPYC)."]}